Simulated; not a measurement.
{"formula": "Mn3(AsO4)2", "space_group": "P2_1/c", "property": "a calculation that gave no result", "of": {"calculation": "magnetocrystalline anisotropy", "settings": {"functional": "r2SCAN", "self-consistent": false}}, "method": {"name": "magnetocrystalline anisotropy, for the crystal as relaxed in r²SCAN+U (U = 1.7 eV on Mn)", "program": "dft"}, "notes": ["The remaining notes are on the crystal's structure and ground state.", "In our tests on oxides of divalent Mn or Ni, the gap in r²SCAN with a U was mostly too narrow, by up to 1.8 eV.", "r²SCAN+U can choose the wrong magnetic order, or give one to a crystal that really has none."], "caution": "The crystal's structure or ground state is in some doubt; see the notes after the results.", "structure": {"cell": {"a": 5.458, "b": 6.85, "c": 10.127, "beta": 115.96}, "sites": [["Mn", "2a", 0, 0, 0], ["Mn", "4e", 0.2745, 0.1477, 0.3773], ["As", "4e", 0.3476, 0.6582, 0.3052], ["O", "4e", 0.1174, 0.6997, 0.1302], ["O", "4e", 0.232, 0.0322, 0.8688], ["O", "4e", 0.3383, 0.1188, 0.1862], ["O", "4e", 0.3782, 0.6528, 0.9187]], "relaxed_in": "r²SCAN+U (U = 1.7 eV on Mn)", "starting_structure": "a measured one from the Crystallography Open Database"}, "ground_state": {"method": "r²SCAN+U", "program": "dft", "energy_above_hull_meV_per_atom": 0, "magnetic_order": "ferrimagnetic", "kind_of_order_is_decided_in_this_method": false}, "notes_on_the_results": {"notes": ["The anisotropy is not settled, since the spins' response to spin–orbit coupling comes out unstable. An unstable response may be the method's fault, or the calculated collinear order may be no minimum.", "The remaining notes are on the crystal's structure and ground state.", "The magnetic order is undecided, since the lowest states are too close to rank with confidence.", "The gap depends on the order: in r²SCAN+U and on the same k-points, another state, with opposed spins and no net moment, has a gap that is 0.21 eV wider."]}, "run_times": {"this_calculation": ["r²SCAN single point with force-theorem magnetic anisotropy, stopped by an error, 3 runs (26 atoms, 30 k-points, spin-polarised): 39 to 96 s each on 16 vCPUs (AMD EPYC), summing to 3.0 min."]}}